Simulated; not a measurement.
{"formula": "TiNBr", "space_group": "Pmmn", "property": "Seebeck coefficient against doping and temperature", "of": {"carriers": "holes"}, "method": {"name": "Boltzmann equation at a constant relaxation time, on HSE06's bands with spin–orbit coupling, as our own script fitted them to its levels and r²SCAN's", "program": "The DFT code and BoltzTraP2 26.3.1", "known_error": "In our tests on 16 doped crystals with gaps under 1 eV in r²SCAN, it missed 66 measured coefficients by 20 μV/K in the median, and nine in ten by under 70. Our checks add no k-points between the lines that a note describes, so a value can occasionally be off by several times what they show, above all where many bands cross near an edge, as in a supercell."}, "notes": ["Each mass is that of one parabolic band with as many holes and the same conductivity or Seebeck coefficient.", "While one sign of carrier conducts, the coefficient depends on how the relaxation time changes with energy, and not on its length. The second set of values has scattering in proportion to the density of states, which in doped crystals missed measurements by more, nearly always falling short, and sometimes had the wrong sign.", "The highest power factor is sought among the dopings of 10¹⁷ to 10²¹ per cm³ that give the coefficient the carriers' own sign, and leave the Fermi level within 0.5 eV of the gap.", "Doping only moves the Fermi level in the static crystal's bands, which is crude at 10²¹ per cm³. Phonon drag and polarons are left out, and whether the crystal can be so doped or so heated isn't calculated."], "caution": "Some of these results are doubtful; see the notes after them.", "structure": {"origin_choice": 2, "cell": {"a": 3.354, "b": 3.913, "c": 8.333}, "sites": [["Ti", "2a", 0.25, 0.25, 0.0903], ["N", "2b", 0.25, 0.75, 0.041], ["Br", "2b", 0.25, 0.75, 0.6718]], "relaxed_in": "r²SCAN+rVV10", "starting_structure": "a measured one from the Crystallography Open Database"}, "values": {"net_doping_per_cm3": [1e+18, 1e+19, 1e+20, 1e+21], "seebeck_coefficient_microvolt_per_K": {"300 K": [476, 278, 91, 26], "600 K": [546, 348, 159, 51], "900 K": [597, 399, 208, 76]}, "seebeck_coefficient_with_scattering_by_density_of_states_microvolt_per_K": {"300 K": [468, 270, 76, 9], "600 K": [520, 321, 123, 14], "900 K": [554, 356, 159, 22]}, "seebeck_coefficient_by_axis_microvolt_per_K": {"a": {"300 K": [475, 277, 91, 30], "600 K": [547, 349, 161, 57], "900 K": [602, 404, 215, 85]}, "b": {"300 K": [477, 279, 91, 21], "600 K": [543, 345, 154, 40], "900 K": [588, 390, 198, 61]}, "c": {"300 K": [null, null, null, 13], "600 K": [null, null, null, 38], "900 K": [null, null, null, 67]}}, "conductivity_over_relaxation_time_1e18_per_ohm_m_s": {"300 K": [0.068, 0.68, 6.4, 45], "600 K": [0.063, 0.63, 6.0, 44], "900 K": [0.059, 0.58, 5.6, 43]}, "conductivity_over_relaxation_time_by_axis_1e18_per_ohm_m_s": {"a": {"300 K": [0.11, 1.1, 11, 85], "600 K": [0.11, 1.1, 10, 84], "900 K": [0.1, 1.0, 9.7, 81]}, "b": {"300 K": [0.089, 0.89, 8.4, 47], "600 K": [0.083, 0.82, 7.8, 47], "900 K": [0.075, 0.74, 7.1, 45]}, "c": {"300 K": [null, null, null, 2.6], "600 K": [null, null, null, 2.4], "900 K": [null, null, null, 2.2]}}, "undoped_seebeck_coefficient_microvolt_per_K": {"900 K": 75}, "undoped_seebeck_coefficient_with_scattering_by_density_of_states_microvolt_per_K": {"900 K": 45}, "undoped_seebeck_coefficient_by_axis_microvolt_per_K": {"a": {"900 K": 85}, "b": {"900 K": 54}, "c": {"900 K": null}}, "undoped_conductivity_over_relaxation_time_1e18_per_ohm_m_s": {"900 K": 0.00043}, "undoped_conductivity_over_relaxation_time_by_axis_1e18_per_ohm_m_s": {"a": {"900 K": 0.00074}, "b": {"900 K": 0.00056}, "c": {"900 K": null}}, "undoped_carriers_of_each_sign_per_cm3": {"900 K": 3900000000000000.0}, "fermi_level_below_the_valence_band_top_eV": {"300 K": [-0.09, -0.03, 0.07, 0.39], "600 K": [-0.22, -0.1, 0.05, 0.38], "900 K": [-0.37, -0.19, 0.01, 0.37]}, "conductivity_mass_in_electron_masses": {"300 K": [0.42, 0.42, 0.44, 0.62], "600 K": [0.45, 0.45, 0.47, 0.64], "900 K": [0.48, 0.48, 0.5, 0.66]}, "seebeck_mass_in_electron_masses": {"300 K": [0.87, 0.85, 0.7, 0.87], "600 K": [0.75, 0.75, 0.71, 0.85], "900 K": [0.74, 0.74, 0.74, 0.88]}, "highest_power_factor_over_relaxation_time_1e10_W_per_m_K2_s": {"300 K": 6.9, "600 K": 15, "900 K": 28}, "doping_at_that_power_factor_per_cm3": {"300 K": 4e+19, "600 K": 1e+20, "900 K": 3e+20}, "seebeck_coefficient_at_that_power_factor_microvolt_per_K": {"300 K": 170, "600 K": 153, "900 K": 130}, "gap_of_these_bands_eV": 1.61}, "ground_state": {"method": "r²SCAN+rVV10", "program": "dft", "energy_above_hull_meV_per_atom": 0, "magnetic_order": "none"}, "notes_on_the_results": {"notes": ["The bands are r²SCAN's, corrected by a fit to HSE06's own levels at 70 k-points. Near the edges the fit misses a point that is left out of it by about 2 meV, on average.", "The bands have a gap of 1.61 eV, against a gap of 0.90 eV in r²SCAN with spin–orbit coupling.", "Within 0.3 eV of their top, the valence bands have maxima at Γ (one valley) and at Γ (one valley, 0.15 eV lower).", "The sums count the calculated bands' states within 1.2 eV of the band edges, with BoltzTraP2's limit on the Fermi function's argument (fd._FD_XMAX) set to 60. For the second set, our script finds the mean squared velocity at each energy in bins of 0.005 meV, on up to eight randomly shifted k-meshes.", "BoltzTraP2 interpolated the bands from 297 k-points that symmetry leaves distinct, and misses further points near the edges by about 2 meV. The crystal's lattice planes lie up to 8.3 Å apart, so each k-point near a band edge was put on a line of 12 across the zone, at right angles to those planes. As a check, the sums were repeated with lines of half as many, and with a Fourier series that is smoother from one line to the next, each time with other random shifts. That changes the given tables of Seebeck coefficients and conductivities by 4% or less, with a coefficient's size taken as at least 86 μV/K and at most 500. The values along an axis are null wherever it conducts under 2% as well as the best, since the fit's errors of a few meV can exceed the bands' own dispersion along it.", "The undoped values hang on the gap, and the coefficient above all on the assumption that electrons and holes have the same relaxation time. At 900 K they hold only for a perfect crystal, since a real one's defects can outnumber so few carriers. At 300 and 600 K so few carriers cross the gap that they aren't given.", "The values without an axis are for grains of all orientations side by side. It can conduct under 5% as well along c as it does at best, so the coefficient there is of little use.", "The remaining notes are on the crystal's structure and ground state.", "At its size, the gap in r²SCAN+rVV10 is typically 20 to 40% too narrow, by our tests, and can be under half the real one."]}, "run_times": {"this_property": ["r²SCAN single point, 2 runs (6 atoms): 5 s (336 k-points) and 7 s (80 k-points) on 4 vCPUs.", "r²SCAN single point with band energies, 2 runs (6 atoms, 210 k-points): 4 s (bands at 12 k-points) and 13 s (bands at 219 k-points) on 4 vCPUs.", "r²SCAN+SOC single point with band energies, 4 runs (6 atoms, 168 k-points): from 7 s (bands at 66 k-points) to 29 s (bands at 72 k-points) on 16 vCPUs (Intel Xeon), summing to 71 s.", "r²SCAN+SOC single point with band energies, 2 runs (6 atoms, 168 k-points): 13 s (bands at 14 k-points) and 28 s (bands at 5 k-points) on 4 vCPUs (Intel Xeon).", "Gaussian-process model of a hybrid's correction to the bands, 3 runs: 2 s each on 4 vCPUs (AMD EPYC), summing to 6 s.", "HSE06+SOC single point with band energies, 2 runs (6 atoms, 64 k-points, light settings): 37 s (bands at 20 k-points) and 2.8 min (bands at 28 k-points) on 16 vCPUs (Intel Xeon).", "r²SCAN+SOC single point with band energies (6 atoms, 168 k-points, bands at 116 k-points): 12 s on 16 vCPUs (Intel Xeon).", "BoltzTraP2, band interpolation and Boltzmann transport, 3 runs (6 atoms, 5 bands): from 9 s (216 irreducible k-points) to 11 s (297 irreducible k-points) on 4 vCPUs (AMD EPYC), summing to 30 s.", "BoltzTraP2, band interpolation and search for valleys (6 atoms, 5 bands, 187 irreducible k-points): 4 s on 4 vCPUs (AMD EPYC).", "Together these used 84 vCPU-minutes."]}}